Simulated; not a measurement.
{"formula": "BaAgScSe2S", "space_group": "Cmcm", "property": "orbital make-up of the electronic states", "method": {"name": "r²SCAN, with Löwdin's projections of the states", "program": "our DFT code", "known_error": "In our tests on 61 crystals, our DFT code and VASP agreed within 0.05 eV on a centre and 1 point on a share nine times in ten, but another choice of orbitals often changes a share by 10 to 60% of itself, and typically moves a centre by 0.1 eV, or by 0.3 for an early metal's d and 0.7 for a metal's p."}, "notes": ["Our DFT code projects the states on free atoms' orbitals, made orthogonal by Löwdin's method, and our own script averages over energy, so counts and shares are approximate.", "A shell's centre is the mean energy of the middle 80% of its filled states, over all its element's atoms, and its marks are the means around their 10% and 90% points. Its count includes its share of the bonds, so a formally empty shell has one too.", "Energies are from the valence-band top, and states are counted down to −12 eV, or −17 for Ba 5p, Sc 3d, Se 4p and S 3p. A shell may have gaps between its marks, so its centre is a mean and needn't be a level. Weight in a distant band can pull a mark far out, and the centre too.", "The shares of the highest filled and the lowest empty state are means over any states that are degenerate with them. Those within 0.3 eV can differ, since a flatter band nearby can outweigh that state.", "The rest of the states lies in shells that aren't named, such as most elements' outer s, or in no orbital, as between the atoms. Most metals' empty p shells aren't projected on, so their neighbours' counts and shares take in part of that weight.", "The empty d shell of Ba is projected on for the shares, and not for the counts.", "The d shells of Ba and Sc are wide enough to take in part of the neighbours' states, so their weight in the filled states can be too high.", "These states are calculated without spin–orbit coupling, which would split Ba 5p and Se 4p.", "The remaining notes are on the crystal's structure and ground state.", "r²SCAN puts Cu's and Ag's filled d levels too high, so such a compound's gap is typically 0.6 to 1.1 eV too narrow, and can close."], "values": {"filled_shells": {"Ag 4d": {"electrons_per_atom": 9.7, "centre_eV": -4.05, "lower_mark_eV": -5.0, "upper_mark_eV": -1.5}, "Ba 5p": {"electrons_per_atom": 6.0, "centre_eV": -12.95, "lower_mark_eV": -13.7, "upper_mark_eV": -12.1}, "Sc 3d": {"electrons_per_atom": 1.6, "centre_eV": null, "lower_mark_eV": null, "upper_mark_eV": -1.1}, "Se 4p": {"electrons_per_atom": 5.0, "centre_eV": -2.31, "lower_mark_eV": -4.3, "upper_mark_eV": -0.8}, "S 3p": {"electrons_per_atom": 5.1, "centre_eV": -2.95, "lower_mark_eV": -5.0, "upper_mark_eV": -0.8}}, "shares_within_0.3_eV_of_the_valence_band_top_percent": {"Se 4p": 44, "S 3p": 34, "Ag 4d": 16, "Sc 3d": 2, "Ba 5d": 2, "the rest": 2}, "shares_within_0.3_eV_of_the_conduction_band_bottom_percent": {"Sc 3d": 70, "Ba 5d": 17, "Se 4p": 5, "Ag 4d": 2, "S 3p": 1, "the rest": 7}, "shares_of_the_highest_filled_state_percent": {"Se 4p": 42, "S 3p": 39, "Ag 4d": 17, "Ba 5d": 1, "the rest": 1}, "shares_of_the_lowest_empty_state_percent": {"Sc 3d": 61, "Ba 5d": 23, "Ag 4d": 3, "Se 4p": 3, "S 3p": 2, "the rest": 8}}, "structure": {"cell": {"a": 4.128, "b": 13.906, "c": 10.249}, "sites": [["Ag", "4c", 0, 0.47, 0.25], ["Ba", "4c", 0, 0.7429, 0.25], ["Sc", "4a", 0, 0, 0], ["Se", "8f", 0, 0.3674, 0.0411], ["S", "4c", 0, 0.0711, 0.25]], "relaxed_in": "r²SCAN", "starting_structure": "a calculated one from the Open Quantum Materials Database"}, "ground_state": {"method": "r²SCAN", "program": "our DFT code", "energy_above_hull_meV_per_atom": 35, "magnetic_order": "none"}, "notes_on_the_results": {"notes": ["Part of Sc 3d lies far down, among the s bands, which pull its lower mark down to −8.1 eV, and can pull its centre too, which comes out at −2.58 eV, so neither is given as a value.", "The highest energy at which Ba 5p holds most of the states is −12.68 eV, with no empty range between that and the next filled states."]}, "run_times": {"this_property": ["Our DFT code, r²SCAN single point with density of states, 2 runs (12 atoms, 147 k-points, 1,176-point k-mesh for the density of states): 37 to 38 s each on 16 vCPUs (AMD EPYC).", "Of these, the runs added for the analysis of the shells (methods run: r²SCAN) used 10 vCPU-minutes.", "Of these, the runs added for the analysis of the band edges (methods run: r²SCAN) used 9.9 vCPU-minutes.", "A calculation may also rest on runs that weren't added for it."]}}